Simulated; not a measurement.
{"formula": "AlTiO3", "space_group": "P1", "property": "infrared spectrum", "method": {"name": "r²SCAN+U (U = 1.4 eV on Ti), from the harmonic vibrations at Γ and the Born charges, with those charges from Berry phases, and with the electronic permittivity in HSE06", "program": "dft", "known_error": "In our tests of r²SCAN on 200 measured infrared and Raman lines of 41 crystals, half of the frequencies were within 1.6% and nine in ten within 7%, soft ones worst, but no intensity was compared with a measurement; none of those tests was on a magnet."}, "notes": ["In our tests HSE06's electronic permittivity was 5% below the measured one in MnO, and 7 to 25% below PBEsol+U's in four oxides.", "By symmetry, the optical modes are 27A, seen in both Raman and infrared spectra.", "Only a few kinds of bond are examined in naming a mode's motion, so it may also stretch others.", "The lines are at their harmonic, transverse frequencies. Stability away from Γ wasn't calculated. Intensities are areas, averaged over directions and for a mole of the formula as it's written. A relative one has the largest as 100. Only the main shares of the kinetic energy are given.", "The remaining notes are on the crystal's structure and ground state.", "The crystal's structure is within 0.1 Å of space group P-1.", "r²SCAN+U can choose the wrong magnetic order, or give one to a crystal that really has none.", "A U can give moments to a compound with one d electron that really has none, as it does the metal SrVO₃, and VO₂, whose ions really pair.", "With a U, an order of the d orbitals can distort a crystal far more than it really does."], "caution": "Some of these results are doubtful; see the notes after them.", "structure": {"cell": {"a": 4.926, "b": 4.933, "c": 5.328, "alpha": 63.46, "beta": 63.83, "gamma": 60.2}, "sites": [["Al", "1a", 0, 0, 0], ["Al", "1a", 0.3038, 0.3044, 0.0909], ["Ti", "1a", 0.5147, 0.5011, 0.4851], ["Ti", "1a", 0.7854, 0.8113, 0.6061], ["O", "1a", 0.1069, 0.7061, 0.8117], ["O", "1a", 0.2078, 0.5893, 0.2889], ["O", "1a", 0.3817, 0.0916, 0.8098], ["O", "1a", 0.6009, 0.9258, 0.2712], ["O", "1a", 0.7113, 0.3762, 0.8073], ["O", "1a", 0.9366, 0.199, 0.2771]], "relaxed_in": "r²SCAN+U (U = 1.4 eV on Ti)", "starting_structure": "a calculated one from the Alexandria database"}, "values": {"infrared_active_lines": 27, "strongest_line_cm-1": 484, "its_intensity_km_per_mol": 728, "total_intensity_km_per_mol": 4891, "highest_polar_longitudinal_frequency_cm-1": 819, "lines": [{"frequency_cm-1": 235, "symmetry": "A", "relative_intensity": 4, "raman_active": true, "kinetic_energy": "Ti 82%"}, {"frequency_cm-1": 269, "symmetry": "A", "relative_intensity": 8, "raman_active": true, "kinetic_energy": "Ti 75%, O 19%"}, {"frequency_cm-1": 296, "symmetry": "A", "relative_intensity": 27, "raman_active": true, "kinetic_energy": "Ti 52%, O 31%, Al 17%"}, {"frequency_cm-1": 304, "symmetry": "A", "relative_intensity": 6, "raman_active": true, "kinetic_energy": "O 61%, Ti 27%"}, {"frequency_cm-1": 318, "symmetry": "A", "relative_intensity": 18, "raman_active": true, "kinetic_energy": "Ti 52%, O 30%, Al 19%"}, {"frequency_cm-1": 330, "symmetry": "A", "relative_intensity": 7, "raman_active": true, "kinetic_energy": "O 50%, Ti 36%"}, {"frequency_cm-1": 333, "symmetry": "A", "relative_intensity": 21, "raman_active": true, "kinetic_energy": "O 72%, Ti 25%"}, {"frequency_cm-1": 355, "symmetry": "A", "relative_intensity": 24, "raman_active": true, "kinetic_energy": "O 47%, Al 33%, Ti 20%"}, {"frequency_cm-1": 361, "symmetry": "A", "relative_intensity": 39, "raman_active": true, "kinetic_energy": "O 41%, Al 38%, Ti 22%"}, {"frequency_cm-1": 378, "symmetry": "A", "relative_intensity": 28, "raman_active": true, "kinetic_energy": "O 58%, Al 35%"}, {"frequency_cm-1": 394, "symmetry": "A", "relative_intensity": 29, "raman_active": true, "kinetic_energy": "O 50%, Al 43%"}, {"frequency_cm-1": 409, "symmetry": "A", "relative_intensity": 10, "raman_active": true, "kinetic_energy": "O 73%, Al 25%"}, {"frequency_cm-1": 418, "symmetry": "A", "relative_intensity": 10, "raman_active": true, "kinetic_energy": "O 73%, Al 24%"}, {"frequency_cm-1": 451, "symmetry": "A", "relative_intensity": 2, "raman_active": true, "kinetic_energy": "O 96%"}, {"frequency_cm-1": 474, "symmetry": "A", "relative_intensity": 90, "raman_active": true, "kinetic_energy": "O 72%, Al 25%", "motion": "stretches Al–O and Ti–O"}, {"frequency_cm-1": 484, "symmetry": "A", "relative_intensity": 100, "raman_active": true, "kinetic_energy": "O 64%, Al 31%", "motion": "stretches Ti–O and Al–O"}, {"frequency_cm-1": 493, "symmetry": "A", "relative_intensity": 98, "raman_active": true, "kinetic_energy": "O 68%, Al 26%", "motion": "stretches Ti–O and Al–O"}, {"frequency_cm-1": 506, "symmetry": "A", "relative_intensity": 24, "raman_active": true, "kinetic_energy": "Al 48%, O 44%"}, {"frequency_cm-1": 521, "symmetry": "A", "relative_intensity": 18, "raman_active": true, "kinetic_energy": "Al 51%, O 39%", "motion": "stretches Al–O"}, {"frequency_cm-1": 534, "symmetry": "A", "relative_intensity": 32, "raman_active": true, "kinetic_energy": "Al 41%, O 36%, Ti 24%"}, {"frequency_cm-1": 568, "symmetry": "A", "relative_intensity": 6, "raman_active": true, "kinetic_energy": "O 94%", "motion": "stretches Al–O and Ti–O"}, {"frequency_cm-1": 581, "symmetry": "A", "relative_intensity": 26, "raman_active": true, "kinetic_energy": "O 89%", "motion": "stretches Al–O"}, {"frequency_cm-1": 597, "symmetry": "A", "relative_intensity": 28, "raman_active": true, "kinetic_energy": "O 87%", "motion": "stretches Al–O and Ti–O"}, {"frequency_cm-1": 635, "symmetry": "A", "relative_intensity": 17, "raman_active": true, "kinetic_energy": "O 96%", "motion": "stretches Al–O and Ti–O"}, {"frequency_cm-1": 669, "symmetry": "A", "relative_intensity": 0, "raman_active": true, "kinetic_energy": "O 96%", "motion": "stretches Ti–O and Al–O"}, {"frequency_cm-1": 671, "symmetry": "A", "relative_intensity": 0, "raman_active": true, "kinetic_energy": "O 95%", "motion": "stretches Ti–O and Al–O"}, {"frequency_cm-1": 731, "symmetry": "A", "relative_intensity": 0, "raman_active": true, "kinetic_energy": "O 98%", "motion": "stretches Ti–O and Al–O"}]}, "ground_state": {"method": "r²SCAN+U", "program": "dft", "energy_above_hull_meV_per_atom": 33, "magnetic_order": "antiferromagnetic"}, "notes_on_the_results": {"notes": ["The second strongest line, at 493 cm⁻¹, is 98% as strong as the strongest, so a small error could make them change places.", "The Born charges, as means over directions and each element's atoms, are 3.30 for Al, 3.40 for Ti and −2.23 for O. A line's dipole needn't follow from the mean Born charges, since their principal values run from 2.39 to 4.85 for Ti and from −3.34 to −1.41 for O.", "The remaining notes are on the crystal's structure and ground state.", "The crystal's relaxation began in space group R-3 with 10 atoms in the primitive cell, and didn't keep that symmetry."]}, "run_times": {"this_property": ["r²SCAN+U finite-difference Γ-point phonons with their ground state (20 atoms, 140 k-points, spin-polarised): 86 min on 16 vCPUs (AMD EPYC).", "r²SCAN+U single point with Berry-phase polarisation, 61 runs (20 atoms, 280 k-points, spin-polarised): 2.5 to 5.0 min each on 16 vCPUs, summing to 3.3 h.", "HSE06 single point (20 atoms, 48 k-points, spin-polarised): 6.9 min on 16 vCPUs (AMD EPYC).", "HSE06 DFPT permittivity and Born charges with their ground state (20 atoms, 48 k-points, spin-polarised): 52 min on 32 vCPUs (AMD EPYC).", "Together these used 105 vCPU-hours."]}}